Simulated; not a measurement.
{"formula": "Ce2O3", "space_group": "P-3m1", "property": "relaxed structure and ground state", "method": {"name": "HSEsol", "program": "dft", "in_general": "The crystal is relaxed with density functional theory in a plane-wave PAW code, using HSEsol, a hybrid of PBEsol with a quarter of exact exchange at short range, with spin. DFT starts from a learned potential's guess (PET-MAD or PET-OMat) where that lies near the starting structure, and from the starting structure too where the guess goes far. A few collinear magnetic orders are tried wherever a moment survives, and the relaxation keeps the starting symmetry unless such an order lowers it. All this is at 0 K, for perfectly ordered crystals, without zero-point energy, spin–orbit coupling, a Hubbard U or long-range dispersion forces. Here r²SCAN relaxes each crystal first and searches its magnetic orders. HSEsol then relaxes it again on a coarser k-mesh, and its energy is corrected to the usual mesh by the change that r²SCAN shows between the two. In HSE06, where we tested it, that leaves an error of about 2 meV per atom in an insulator, and up to 20 in a metal. Where both functionals give a crystal no moments and a gap of over 0.15 eV, and r²SCAN shows that the coarser mesh displaces its structure, that is corrected in the same way.", "caveats": ["Elemental Ce has several states of the f electrons in HSEsol, and we haven't checked that the lowest is found. So a formation energy is less sure than usual.", "HSEsol keeps HSE06's screening length, which HSE06's authors chose partly by its agreement with 13 solids' measured band gaps, and this crystal may have been among them.", "A structure of 1926 has it in P321. This is the accepted one, in P-3m1."]}, "notes": ["Ce's 4f electrons are in the valence. Functionals often place such levels poorly, and we haven't tested HSEsol on them.", "Elemental Ce has several states of the f electrons in HSEsol, and we haven't checked that the lowest is found. So a formation energy is less sure than usual."], "values": {"volume_Å3_per_atom": 15.32, "density_g_per_cm3": 7.11, "formation_energy_eV_per_atom": -3.636, "band_gap_eV": 2.58, "least_direct_gap_eV": 2.58, "magnetic_order": "antiferromagnetic", "net_spin_moment_μB_per_formula_unit": 0.0, "largest_atomic_spin_moment_μB": 0.92}, "structure": {"cell": {"a": 3.84, "c": 6.001}, "sites": [["Ce", "2d", "1/3", "2/3", 0.2456], ["O", "1a", 0, 0, 0], ["O", "2d", "1/3", "2/3", 0.6455]], "relaxed_in": "HSEsol", "starting_structure": "a calculated one from the Materials Project", "before_relaxation": {"space_group": "P-3m1", "cell": {"a": 3.871, "c": 5.896}, "sites": [["Ce", "2d", "1/3", "2/3", 0.2387], ["O", "1a", 0, 0, 0], ["O", "2d", "1/3", "2/3", 0.6489]]}}, "notes_on_the_results": {"notes": ["Relaxed Ce₂O₃: space group P-3m1, 5 atoms in the primitive cell, 15.32 Å³ per atom, 7.11 g/cm³", "Neighbours: Ce has 7 O (3 at 2.31, 1 at 2.40 and 3 at 2.66 Å). O1 has 6 Ce at 2.66 Å. O2 has 4 Ce (3 at 2.31 and 1 at 2.40 Å). The shortest Ce–Ce distance is 3.69 Å.", "Formation energy: −3.636 eV per atom, from fcc Ce (space group Fm-3m, ferromagnetic in the lowest state that our search found in HSEsol) and O₂ molecules.", "Magnetism: antiferromagnetic, with no net moment. Spins are opposed in all of the Ce–Ce pairs at 3.69 Å and in all at 3.77 Å. The spins form alternating (001) layers, 3.1 Å apart. The pairs that O bridges at over 140° are Ce–O–Ce at 5.32 Å (180°), all opposed. The moments within atomic spheres, whose radii are about 0.4 of each atom's shortest bond and so grow with it, are Ce ±0.92 μB. r²SCAN searched the magnetic orders from 16 collinear starts, and its best with opposed spins was then relaxed in HSEsol, as were parallel spins. In HSEsol it lies 2.5 meV per Ce below them. In r²SCAN itself, the best order with opposed spins lies 2.9 meV per Ce below parallel spins.", "r²SCAN had relaxed the crystal to 15.74 Å³ per atom.", "Band gap (HSEsol): 2.58 eV, direct, at K. The valence bands are as high at a point near k = (0.17, 0, 0), to within 0.01 eV. On this structure r²SCAN's gap is 0.49 eV, and direct. Here k is in the reciprocal axes of the conventional cell."]}, "run_times": {"this_calculation": ["r²SCAN single point, 19 runs: from 3 s (5 atoms, 288 k-points, light settings) to 1.9 min (5 atoms, 480 k-points, spin-polarised) on 4 vCPUs, summing to 11 min.", "r²SCAN single point, 13 runs (spin-polarised): from 19 s (20 atoms, 72 k-points, light settings) to 13 min (20 atoms, 288 k-points) on 16 vCPUs, summing to 35 min.", "r²SCAN relaxation, 8 runs (spin-polarised): from 26 s (5 atoms, 600 k-points, 8 steps) to 26 min (20 atoms, 288 k-points, 5 steps) on 16 vCPUs, summing to 71 min.", "r²SCAN relaxation (20 atoms, 288 k-points, spin-polarised, 4 steps): 17 min on 32 vCPUs (AMD EPYC).", "r²SCAN relaxation, with its SCF unconverged, 4 runs (spin-polarised): from 27 s (5 atoms, 480 k-points) to 3.6 min (20 atoms, 288 k-points) on 16 vCPUs (AMD EPYC), summing to 6.2 min.", "HSEsol single point, 4 runs (spin-polarised): from 74 s (5 atoms, 192 k-points) to 49 min (20 atoms, 48 k-points) on 16 vCPUs, summing to 99 min.", "PBEsol+U single point, 5 runs (spin-polarised): from 3 s (5 atoms, 36 k-points) to 49 s (20 atoms, 8 k-points) on 4 vCPUs (AMD EPYC), summing to 99 s.", "PBEsol+U search for the lowest filling of the orbitals, 2 runs (spin-polarised, light settings): 12 s (5 atoms, 36 k-points) and 50 s (20 atoms, 8 k-points) on 4 vCPUs (AMD EPYC).", "HSEsol relaxation, 2 runs (spin-polarised, 6 steps): 13 min (5 atoms, 192 k-points) and 56 min (20 atoms, 48 k-points) on 16 vCPUs (AMD EPYC).", "r²SCAN single point with band energies (5 atoms, 480 k-points, bands at 390 k-points, spin-polarised): 37 s on 16 vCPUs (Intel Xeon).", "r²SCAN single point with band energies, 2 runs (5 atoms, 480 k-points, spin-polarised): 97 s (bands at 11 k-points) and 1.8 min (bands at 15 k-points) on 4 vCPUs (Intel Xeon).", "HSEsol single point with band energies (5 atoms, 108 k-points, bands at 1 k-point, spin-polarised): 52 s on 16 vCPUs (AMD EPYC).", "Together these used 86 vCPU-hours."]}}